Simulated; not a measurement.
{"formula": "Tl5Te2I", "space_group": "I4/mcm", "property": "orbital make-up of the electronic states", "method": {"name": "r²SCAN+rVV10, with Löwdin's projections of the states", "program": "our DFT code", "known_error": "In our tests on 61 crystals, our DFT code and VASP agreed within 0.05 eV on a centre and 1 point on a share nine times in ten, but another choice of orbitals often changes a share by 10 to 60% of itself, and typically moves a centre by 0.1 eV, or by 0.3 for an early metal's d and 0.7 for a metal's p."}, "notes": ["Our DFT code projects the states on free atoms' orbitals, made orthogonal by Löwdin's method, and our own script averages over energy, so counts and shares are approximate.", "A shell's centre is the mean energy of the middle 80% of its filled states, over all its element's atoms, and its marks are the means around their 10% and 90% points. Its count includes its share of the bonds, so a formally empty shell has one too.", "Energies are from the valence-band top, and states are counted down to −17 eV. A shell may have gaps between its marks, so its centre is a mean and needn't be a level. Weight in a distant band can pull a mark far out, and the centre too.", "The shares of the highest filled and the lowest empty state are means over any states that are degenerate with them. Those within 0.3 eV can differ, since a flatter band nearby can outweigh that state.", "The rest of the states lies in shells that aren't named, such as most elements' outer s, or in no orbital, as between the atoms.", "These states are calculated without spin–orbit coupling, which would split I 5p, Te 5p and Tl 6p, and could mix or swap the make-up of the band edges.", "The remaining notes are on the crystal's structure and ground state.", "The ground state's two gaps alone don't show whether spin–orbit coupling has inverted the bands.", "Without spin–orbit coupling, a narrow gap in r²SCAN+rVV10 of a compound of Sb, Te, Hg or Tl can be too wide as well as too narrow.", "With spin–orbit coupling a gap in r²SCAN+rVV10 is usually too narrow, unless the bands are inverted, so it needn't be nearer the real one than the gap without."], "values": {"filled_shells": {"Tl 6s": {"electrons_per_atom": 1.8, "centre_eV": -5.26, "lower_mark_eV": -7.0, "upper_mark_eV": -1.5}, "Tl 6p": {"electrons_per_atom": 1.1, "centre_eV": null, "lower_mark_eV": null, "upper_mark_eV": -1.1}, "Te 5s": {"electrons_per_atom": 1.7, "centre_eV": -10.72, "lower_mark_eV": -12.0, "upper_mark_eV": -7.6}, "Te 5p": {"electrons_per_atom": 4.3, "centre_eV": -2.06, "lower_mark_eV": -5.5, "upper_mark_eV": -0.8}, "I 5p": {"electrons_per_atom": 5.2, "centre_eV": -2.86, "lower_mark_eV": -4.8, "upper_mark_eV": -1.7}}, "shares_within_0.3_eV_of_the_valence_band_top_percent": {"Te 5p": 50, "Tl 6s": 31, "Tl 6p": 15, "I 5p": 3, "the rest": 1}, "shares_within_0.3_eV_of_the_conduction_band_bottom_percent": {"Tl 6p": 80, "Te 5p": 3, "Tl 6s": 3, "Te 5s": 3, "I 5p": 2, "the rest": 9}, "shares_of_the_highest_filled_state_percent": {"Te 5p": 61, "Tl 6s": 31, "Tl 6p": 7}, "shares_of_the_lowest_empty_state_percent": {"Tl 6p": 89, "Te 5p": 4, "Tl 6s": 2, "the rest": 5}}, "structure": {"cell": {"a": 9.049, "c": 13.407}, "sites": [["Tl", "4c", 0, 0, 0], ["Tl", "16l", 0.1443, 0.6443, 0.1494], ["Te", "8h", 0.3409, 0.8409, 0], ["I", "4a", 0, 0, 0.25]], "relaxed_in": "r²SCAN+rVV10", "starting_structure": "a calculated one, made by putting other elements into a structure from the Materials Project or the Crystallography Open Database and relaxing it with the learned potential PET-OMat"}, "ground_state": {"method": "r²SCAN+rVV10", "program": "our DFT code", "energy_above_hull_meV_per_atom": 0, "magnetic_order": "none"}, "notes_on_the_results": {"notes": ["Part of Tl 6p lies far down, among the s bands, which pull its lower mark down to −11.2 eV, and can pull its centre too, which comes out at −4.03 eV, so neither is given as a value."]}, "run_times": {"this_property": ["Our DFT code, r²SCAN+rVV10 single point with density of states (16 atoms, 5×5×5 k-mesh, 9×9×9 k-mesh for the density of states): 34 s on 16 vCPUs (AMD EPYC)."]}}